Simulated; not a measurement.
{"formula": "YIr4B4", "space_group": "P4_2/n", "property": "optical response and colour of a metal", "method": {"name": "r²SCAN", "program": "dft", "known_error": "In our tests on 21 metals, its reflectance near 633 nm missed the measured one by 4 percentage points in the median, but by 19 to 28 in copper, TiN and AuAl₂, and in an earlier test by 38 in VN."}, "notes": ["The spectrum is that of independent particles, without local fields or spin–orbit coupling. The free electrons' damping isn't calculated, but taken as 0.1 eV. The transitions between bands are smeared by 0.1 eV, and their lifetimes, which would smooth peaks and dips, are left out.", "A reflectance is a flat surface's at normal incidence, and the colour is that of its mirror reflection in daylight. They and ε are means over polarisations. The film is free-standing and has that mean ε, and the sunlight is AM1.5G. The sphere is far smaller than the wavelength, and a value for a range is a mean over photon energy.", "The lowest plasmon is taken as the first energy at which ε₁ rises through zero with an ε₂ under 2, or under 5 if that zero is sharp. The strongest peak of energy loss can lie far higher. Over 8 eV ε₁ often grazes zero, so the plasmon can be many eV wide, and another zero could have counted. Its energy hasn't been tested against measurement."], "structure": {"origin_choice": 2, "cell": {"a": 7.604, "c": 3.961}, "sites": [["Y", "2a", 0.25, 0.25, 0.25], ["Ir", "8g", 0.0894, 0.6408, 0.1378], ["B", "8g", 0.0274, 0.9072, 0.1396]], "relaxed_in": "r²SCAN", "starting_structure": "a calculated one from the Materials Project"}, "values": {"unscreened_plasma_energy_of_free_electrons_eV": 2.46, "least_unscreened_plasma_energy_over_polarisations_eV": 1.69, "polarisation_of_plasmon_and_onset": "along c", "lowest_plasmon_eV": 21.63, "interband_onset_eV": null, "reflectance_percent": {"450 nm": 45, "550 nm": 48, "633 nm": 47, "650 nm": 47}, "permittivity_at_633_nm": {"ε1": 12, "ε2": 18}, "interband_ε2": {"0.5 eV": 47, "0.75 eV": 32, "1 eV": 18, "1.25 eV": 18, "1.5 eV": 17, "2 eV": 19, "3 eV": 14, "5 eV": 10}, "colour_CIELAB": {"L*": 75, "a*": -1, "b*": 3, "C*": 3}, "sunlight_absorbed_by_an_opaque_piece_percent": 51, "daylight_through_a_10_nm_film_percent": 23, "width_of_hyperbolic_range_eV": 0.0, "absorption_of_a_small_sphere_in_water_um2_per_um3": {"400 to 700 nm": 11, "700 to 1350 nm": 4.9}, "mean_interband_ε2_from_800_to_2500_nm": 25}, "ground_state": {"method": "r²SCAN", "program": "dft", "energy_above_hull_meV_per_atom": 0, "magnetic_order": "none"}, "notes_on_the_results": {"notes": ["The DFT code found the electrons' ground state again for the spectrum, with its own PAW datasets, at the structure that an earlier build had relaxed. The spectrum's ε₁ includes, at each photon energy, the part from the empty bands above those that are summed, and from the atoms' cores where their datasets allow that.", "The free electrons' plasma energy is 2.46 eV (1.7 across c and 3.5 along c). The plasmon is given for light polarised along c, where the crystal conducts best. That polarisation's ε₁ first rises through zero at 1.28 eV, but with an ε₂ of 19 that is too damped to count as a plasmon. The lowest zero that is sharp, or has little loss, is the plasmon at 21.63 eV.", "For light polarised along c, the ε₂ of the transitions between bands is already over 1 at 0.3 eV, the lowest energy that is looked at, so no onset is given. A clear window, in which it stays under 1 just above the plasmon, is looked for only where the plasmon lies under 5 eV.", "At 633 nm, depending on the polarisation, it reflects 49% across c and 43% along c, a contrast of 6 points.", "The absorption of a small sphere of it in water has no strong, clear peak between 0.5 and 5 eV, but rises to 46 μm² per μm³ by 5 eV. The sphere's plasmon needs ε₁ near −3.5 and a small ε₂.", "From 0.3 eV, the lowest energy that is looked at, to 1.28 eV, ε₁ is negative for one polarisation and positive for another, and that is the widest of several such stretches. But to count as hyperbolic it has to be larger in size than ε₂ in both, and no such range is 0.05 eV wide. Within that stretch it comes nearest at 0.89 eV, where ε is 12 + 20i across c and −18 + 29i along c."]}, "run_times": {"this_property": ["r²SCAN single point with independent-particle optics (18 atoms, 252 k-points, 124 empty bands, k·p interpolation between 63 of the k-points): 99 s on 16 vCPUs (Intel Xeon)."]}}